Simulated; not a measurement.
{"formula": "K3WO3F3", "space_group": "R3", "property": "spin–orbit splittings at the band edges", "method": {"name": "r²SCAN with spin–orbit coupling", "program": "dft", "known_error": "In our tests on 11 semiconductors with no atom heavier than tellurium, r²SCAN's split-off energies were typically 5% under the measured ones (in Carrier and Wei, arXiv:cond-mat/0403409), while its gaps are usually too narrow, and its spin splittings have had only one test against measurement (Sakano et al., arXiv:1205.3005)."}, "notes": ["The bands, and so the gap, were made self-consistent with spin–orbit coupling, with no atom moved.", "Coordinates of k are in the reciprocal axes of the conventional cell.", "The remaining notes are on the crystal's structure and ground state.", "In a wide-gap oxide of Ti, V, Nb, Ta, Mo or W, the gap in r²SCAN is typically 0 to 15% below the measured edge of absorption, by our tests."], "values": {"r²SCAN_gap_without_the_coupling_eV": 5.05, "r²SCAN_gap_with_the_coupling_eV": 4.96, "valence_top_at": "zone-boundary point k = (0, 0, 1.5)", "conduction_bottom_at": "zone-boundary point k = (0, 0, 1.5)", "valence_spin_splitting_meV": 0, "valence_spin_splitting_coefficient_α_eV_Å": "under 0.05", "conduction_spin_splitting_meV": 0, "conduction_spin_splitting_coefficient_α_eV_Å": 0.06}, "measured": ["Measured on K3WO3F3 (monoclinic, Cm): band gap 4.3 eV (298 K).", "Measured on K3WO3F3 (phase not stated): band gap 4.3 eV (single crystal, inter-band transition energy)."], "structure": {"cell": {"a": 6.231, "c": 15.25}, "sites": [["K", "3a", 0, 0, 0], ["K", "3a", 0, 0, 0.2362], ["K", "3a", 0, 0, 0.5019], ["W", "3a", 0, 0, 0.7468], ["O", "9b", 0.0503, 0.4506, 0.4643], ["F", "9b", 0.1243, 0.719, 0.3176]], "relaxed_in": "r²SCAN", "starting_structure": "a calculated one, made by putting other elements into a structure from the Materials Project or the Crystallography Open Database and relaxing it with the learned potential PET-OMat"}, "ground_state": {"method": "r²SCAN", "program": "dft", "energy_above_hull_meV_per_atom": 0, "magnetic_order": "none"}, "notes_on_the_results": {"notes": ["Without the coupling, the valence edge at the zone-boundary point k = (0, 0, 1.5) has three levels within 201 meV. With it, the second pair of levels there lies 181 meV lower than the first, and the third 222 meV lower. The closest fit to one threefold level has a split-off energy of 56 meV. That doesn't count as a value, since unrelated levels can fit an energy so far under their spread by chance.", "Without the coupling, the conduction edge at the zone-boundary point k = (0, 0, 1.5) has three levels within 520 meV. With it, the second pair of levels there lies 530 meV higher than the first, and the third 795 meV higher. The closest fit to one threefold level has a split-off energy of 472 meV. That doesn't count as a value, since levels so far apart may be unrelated, and fit by chance.", "Spins at the valence edge: the band's two branches lie within 1 meV of each other. Near the zone-boundary point k = (0, 0, 1.5) they have no splitting that is linear in k, or one with a coefficient under 0.05 eV Å.", "Spins at the conduction edge: the band's two branches lie within 1 meV of each other. Near the zone-boundary point k = (0, 0, 1.5) they part by 2αk, with a linear coefficient α of 0.06 eV Å across [0 0 1] and next to nothing along it. The spins mix Rashba's pattern with a radial one. Their component along any one axis makes up at most 50% of their squared length, with each direction of k weighted by its splitting squared. Rashba's pattern makes up 33% of the spins' squared length, with the same weights."]}, "run_times": {"this_property": ["r²SCAN+SOC single point with band energies (10 atoms, 4×4×4 k-mesh, with a search for the band edges over many further k-points): 28 s on 16 vCPUs (Intel Xeon)."]}}